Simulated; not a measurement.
{"formula": "MgCd3Te4", "space_group": "I-42m", "property": "point defect", "of": {"defect": "interstitial Cd"}, "method": {"name": "HSE06 supercell at one k-point, with the atoms held where r²SCAN+rVV10 left them after a search in PBEsol, and corrected for its size", "program": "VASP 6.6.1, with our DFT code for the band gap and the permittivities, and pydefect 0.10.1 for the correction", "known_error": "This sort of defect wasn't checked systematically, but donors' levels deeper than 0.1 eV were 0.3 eV from measured ones on average, and anion vacancies' 0.5 eV."}, "notes": ["Charges from +2 to 0 were calculated, in a supercell of 48 atoms whose images lie 12.2 Å apart. There, at one mean-value k-point, away from Γ, VASP relaxed seven defect structures with PBEsol, and then, with r²SCAN+rVV10, the best at each charge that the defect held. A relaxation stops, often at its first step in the second functional, once it is predicted to gain under 4 meV more in the first or 8 meV in the second, and that gain is counted. One that runs out of steps may have up to 50 meV left. The size correction (after Kumagai and Oba) uses a static permittivity of 9.5.", "Each charge's spin was chosen in PBEsol, at a k-point that splits degenerate levels, so a higher one may be the true one. Only its likeliest places were calculated, so a lower one may have been missed. Only the nearest neighbours are listed, so longer bonds may be left out.", "The remaining notes are on the crystal's structure and ground state.", "The gap in r²SCAN+rVV10 is typically 20 to 30% too narrow, by our tests.", "With spin–orbit coupling a gap in r²SCAN+rVV10 is usually too narrow, so it needn't be nearer the real one than the gap without."], "caution": "Some of these results are doubtful; see the notes after them.", "values": {"host_band_gap_eV": 2.01, "stable_charges": [2, 1, 0], "further_charges_may_be_stable": true, "transition_levels": [{"charges": "+2/+1", "above_valence_band_eV": 1.55, "below_conduction_band_eV": 0.46}, {"charges": "+1/0", "above_valence_band_eV": 1.74, "below_conduction_band_eV": 0.27}]}, "structure": {"cell": {"a": 6.497, "c": 12.993}, "sites": [["Mg", "2a", 0, 0, 0], ["Cd", "2b", 0, 0, 0.5], ["Cd", "4d", 0, 0.5, 0.25], ["Te", "8i", 0.2472, 0.2472, 0.1237]], "relaxed_in": "r²SCAN+rVV10", "starting_structure": "a calculated one from the Alexandria database"}, "ground_state": {"method": "r²SCAN+rVV10", "program": "our DFT code", "energy_above_hull_meV_per_atom": 2, "magnetic_order": "none"}, "notes_on_the_results": {"notes": ["VASP then ran HSE06 on three of the defect's structures and on the perfect cell, with the atoms held. Those are the states that were stable in r²SCAN or might become so, and the hybrid hasn't tested any other charge. The valence-band top is the perfect cell's highest level, moved by r²SCAN's step from its k-point to the true top, and the gap of 2.0 eV is HSE06's by our DFT code. These values leave out spin–orbit coupling, which narrows the ground state's gap by 0.26 eV.", "As the Fermi level rises through the gap, the defect's charge goes from +2 to +1, then 0. (+2/+1) lies 1.55 eV above the valence-band top and 0.46 eV below the conduction-band bottom. (+1/0) lies 1.74 eV above the valence-band top and 0.27 eV below the conduction-band bottom. No negative state was found to be stable in the gap.", "Counting from the valence-band top, the study from r²SCAN+rVV10's energies, in the same gap, has (+2/+1) at 1.44 eV; (+1/0) at 1.64 eV.", "At a charge of +2, it has 4 Te at 2.85 Å, 2 Mg at 3.35 Å and 4 Cd at 3.35 to 3.40 Å. At a charge of +1, with one unpaired electron and 36% of the atoms' spin on one Cd, it has 4 Te at 2.94 Å, 4 Cd at 3.26 to 3.33 Å and 2 Mg at 3.28 Å. At a charge of 0, it has 4 Te at 3.05 to 3.10 Å, 4 Cd at 3.13 to 3.25 Å and 2 Mg at 3.15 Å.", "No run was made at a negative charge, since the search stops where PBEsol shows no level of the defect's own for more electrons, so such a state isn't ruled out.", "The charge +1 is stable by only 0.09 eV, which is within this method's error, so it may not be stable at all."]}, "run_times": {"this_property": ["Our DFT code, r²SCAN single point, 2 runs (8 atoms): 9 s (32 k-points) and 12 s (147 k-points) on 4 vCPUs (AMD EPYC).", "Our DFT code, r²SCAN single point with band energies, 3 runs (8 atoms): from 8 s (32 k-points, bands at 10 k-points) to 14 s (32 k-points, bands at 39 k-points) on 4 vCPUs (AMD EPYC), summing to 33 s.", "Our DFT code, HSE06 single point with band energies (8 atoms, 32 k-points, bands at 1 k-point): 45 s on 16 vCPUs (AMD EPYC).", "Our DFT code, r²SCAN DFPT Γ-point phonons, permittivity and Born charges with their ground state (8 atoms, 75 k-points, 7×7×7 k-mesh for the density and further k-points of its own for the field's response): 57 s on 16 vCPUs (AMD EPYC).", "pydefect, finite-size charge corrections, 9 runs: 2 to 3 s each on 4 vCPUs, summing to 21 s.", "Its runs, timed or not, include those on the perfect crystal, and the semilocal search for the defect's structures."]}}